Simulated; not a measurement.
{"formula": "C3H10ClN3S", "space_group": "P-1", "property": "Bader charges", "method": {"name": "r²SCAN+rVV10, with Bader's analysis of the density", "program": "our DFT code", "known_error": "In our tests on over 100 crystals, our DFT code's and VASP's mean charges of an element differed by 0.01 e in the median, and by about 0.3 e at most, in perchlorates, where our DFT code's match a calculation with all the electrons."}, "notes": ["Sites are numbered by element in the order of the structure's list, and are given only where an element's atoms differ by 0.05 e or more.", "A Bader charge is not an oxidation state: in a salt it's usually smaller, and in an alloy it also counts how the atoms share the space.", "Our own script averages the atoms' charges, and gives any maximum of the density on a bond between two like atoms of a non-metal or metalloid to those atoms.", "The remaining notes are on the crystal's structure and ground state.", "In a crystal of molecules, the gap in r²SCAN+rVV10 was typically 35 to 45% narrower than by G₀W₀ in our tests."], "structure": {"cell": {"a": 6.231, "b": 6.228, "c": 8.998, "alpha": 90.98, "beta": 91.37, "gamma": 94.42}, "sites": [["C", "2i", 0.0413, 0.2679, 0.3845], ["C", "2i", 0.1489, 0.7705, 0.229], ["C", "2i", 0.3579, 0.8186, 0.3152], ["H", "2i", 0.0417, 0.8965, 0.2526], ["H", "2i", 0.0278, 0.7486, 0.0125], ["H", "2i", 0.0676, 0.6162, 0.2582], ["H", "2i", 0.2533, 0.9111, 0.0317], ["H", "2i", 0.2651, 0.6418, 0.031], ["H", "2i", 0.3227, 0.8456, 0.4318], ["H", "2i", 0.3756, 0.3367, 0.6107], ["H", "2i", 0.4474, 0.9623, 0.2751], ["H", "2i", 0.4164, 0.4941, 0.3332], ["H", "2i", 0.4316, 0.3751, 0.7945], ["N", "2i", 0.1783, 0.7669, 0.0654], ["N", "2i", 0.2107, 0.295, 0.4461], ["N", "2i", 0.4991, 0.3621, 0.6915], ["S", "2i", 0.189, 0.7673, 0.7049], ["Cl", "2i", 0.3142, 0.2697, 0.0243]], "relaxed_in": "r²SCAN+rVV10", "starting_structure": "a measured one from the Crystallography Open Database"}, "values": {"mean_charges_e": {"C": 0.36, "H": 0.33, "N": -1.24, "S": 0.12, "Cl": -0.77}, "charges_of_unlike_sites_e": {"C1": 0.51, "C2": 0.28, "C3": 0.28, "H1": 0.1, "H2": 0.49, "H3": 0.08, "H4": 0.48, "H5": 0.48, "H6": 0.11, "H7": 0.53, "H8": 0.08, "H9": 0.49, "H10": 0.47, "N1": -1.14, "N2": -1.43, "N3": -1.16}, "mean_basin_volumes_Å3": {"C": 8.9, "H": 3.9, "N": 15.3, "S": 30.0, "Cl": 32.6}}, "ground_state": {"method": "r²SCAN+rVV10", "program": "our DFT code", "energy_above_hull_meV_per_atom": 106, "magnetic_order": "none"}, "run_times": {"this_property": ["Our DFT code, r²SCAN+rVV10 single point with Bader charges (36 atoms, 108 k-points): 19 s on 16 vCPUs (AMD EPYC)."]}}